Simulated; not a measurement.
{"formula": "Zr4PtC2", "space_group": "Cmcm", "property": "plasma frequency and Fermi velocity", "method": {"name": "r²SCAN", "program": "The DFT code and BoltzTraP2 26.3.1", "known_error": "In our tests on 28 metals, its plasma frequencies missed the measured ones by 13% in the median and were mostly too high, most of all in the magnets Fe and FeSn, at 1.7 and 2.6 times the measured."}, "notes": ["BoltzTraP2 interpolated the bands from 1120 irreducible k-points. The sums over the Fermi surface are at 300 K, without spin–orbit coupling. The plasma frequency is Drude's, unscreened. All electrons are taken to have one mean free path λ, which isn't calculated. Correlations that make electrons heavier are left out."], "structure": {"cell": {"a": 3.392, "b": 11.308, "c": 12.021}, "sites": [["Zr", "4a", 0, 0, 0], ["Zr", "4c", 0, 0.4289, 0.25], ["Zr", "8f", 0, 0.2665, 0.6075], ["Pt", "4c", 0, 0.1093, 0.25], ["C", "8f", 0, 0.3647, 0.0589]], "relaxed_in": "r²SCAN", "starting_structure": "a calculated one from the Alexandria database"}, "values": {"plasma_frequency_eV": 3.28, "rms_fermi_velocity_1e5_m_per_s": 4.06, "resistivity_times_mean_free_path_1e-16_ohm_m2": 19.6, "lowest_plasma_frequency_eV": 1.66, "highest_plasma_frequency_eV": 4.86, "resistivity_times_mean_free_path_along_best_axis_1e-16_ohm_m2": 9.38, "resistivity_times_mean_free_path_along_worst_axis_1e-16_ohm_m2": 57.8}, "ground_state": {"method": "r²SCAN", "program": "dft", "energy_above_hull_meV_per_atom": 30, "magnetic_order": "none"}, "notes_on_the_results": {"notes": ["The plasma frequency is 4.86 eV along a, 2.41 along b and 1.66 along c, with a root mean square of 3.28. On their own k-mesh, these sums have 0.41 states per eV and atom at the Fermi level.", "The resistivity times λ is 9.38 × 10⁻¹⁶ Ω m² along a, 34.2 along b and 57.8 along c, with a harmonic mean of 19.6."]}, "run_times": {"this_property": ["r²SCAN single point with band energies, 7 runs (14 atoms, 192 k-points): from 8 s (bands at 68 k-points) to 47 s (bands at 1,120 k-points) on 16 vCPUs, summing to 2.9 min.", "BoltzTraP2, band interpolation and Boltzmann transport, 4 runs (14 atoms, 8 bands): from 5 s (68 irreducible k-points) to 12 s (1,120 irreducible k-points) on 4 vCPUs (AMD EPYC), summing to 28 s.", "Together these used 49 vCPU-minutes."]}}